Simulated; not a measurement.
{"formula": "Zr4TcZn3", "space_group": "P4/mmm", "property": "electric field gradients and quadrupole couplings", "method": {"name": "r²SCAN", "program": "dft", "known_error": "In our tests on 74 crystals, 83 quadrupole couplings of various elements lay typically 10% from the measured ones, and within 25% four times in five, though small ones can be far off."}, "notes": ["The gradients are for atoms at rest. Vzz is the tensor's principal value of largest size. A coupling is the size of eQVzz/h, for the isotope's tabulated quadrupole moment Q (Stone, IAEA, INDC(NDS)-0833, 2021). A site's number counts its element's sites in the structure's order."], "caution": "Some of these results are doubtful; see the notes after them.", "structure": {"cell": {"a": 3.336, "c": 13.123}, "sites": [["Zr", "2g", 0, 0, 0.1188], ["Zr", "2g", 0, 0, 0.3734], ["Tc", "1c", 0.5, 0.5, 0], ["Zn", "1d", 0.5, 0.5, 0.5], ["Zn", "2h", 0.5, 0.5, 0.248]], "relaxed_in": "r²SCAN", "starting_structure": "a calculated one from the Alexandria database"}, "values": {"sites": {"Zr1": {"Vzz_1e21_V_per_m2": 0.61, "asymmetry": 0.0, "isotope": "91Zr", "quadrupole_coupling_size_MHz": 2.59, "highest_NQR_line_MHz": 0.777}, "Zr2": {"Vzz_1e21_V_per_m2": 0.3, "asymmetry": 0.0, "isotope": "91Zr", "quadrupole_coupling_size_MHz": 1.26, "highest_NQR_line_MHz": 0.378}, "Tc": {"Vzz_1e21_V_per_m2": 3.63, "asymmetry": 0.0, "isotope": "99Tc", "quadrupole_coupling_size_MHz": 11.3, "highest_NQR_line_MHz": 1.88}, "Zn1": {"Vzz_1e21_V_per_m2": 0.42, "asymmetry": 0.0, "Vzz_axis": "along c", "isotope": "67Zn", "quadrupole_coupling_size_MHz": 1.24, "highest_NQR_line_MHz": 0.371}, "Zn2": {"Vzz_1e21_V_per_m2": 0.59, "asymmetry": 0.0, "Vzz_axis": "along c", "isotope": "67Zn", "quadrupole_coupling_size_MHz": 1.75, "highest_NQR_line_MHz": 0.524}}}, "ground_state": {"method": "r²SCAN", "program": "dft", "energy_above_hull_meV_per_atom": 1, "magnetic_order": "none"}, "notes_on_the_results": {"notes": ["At Zr1, Zr2 and Tc, a coarser mesh of k-points may change the gradient by up to a quarter, or by 0.04 × 10²¹ V/m² where it is small."]}, "run_times": {"this_property": ["r²SCAN single point with electric field gradients (8 atoms, 2,704 k-points): 31 s on 16 vCPUs (Intel Xeon).", "r²SCAN single point with electric field gradients (8 atoms, 1,350 k-points): 61 s on 4 vCPUs (Intel Xeon).", "Together these used 12 vCPU-minutes."]}}